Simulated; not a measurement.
{"formula": "SrMgOsO6", "space_group": "P312", "property": "effective masses", "method": {"name": "r²SCAN without spin–orbit coupling or phonons, as the bare bands' conductivity masses, averaged over each edge's carriers at 300 K", "program": "The DFT code and BoltzTraP2 26.3.1"}, "notes": ["A carrier's mass is the harmonic mean over directions.", "The distance to the next band is the least at one k-point, among the states within 0.1 eV of the edge.", "Spin–orbit coupling on its heavy atoms can change the masses markedly.", "Coordinates of k are in the reciprocal axes of the conventional cell.", "The remaining notes are on the crystal's structure and ground state.", "The gap in r²SCAN is typically 20 to 30% too narrow, by our tests."], "caution": "Some of these results are doubtful; see the notes after them.", "structure": {"cell": {"a": 5.211, "c": 5.259}, "sites": [["Sr", "1a", 0, 0, 0], ["Mg", "1d", "1/3", "2/3", 0.5], ["Os", "1f", "2/3", "1/3", 0.5], ["O", "6l", 0.3931, 0.029, 0.7016]], "relaxed_in": "r²SCAN", "starting_structure": "a calculated one from the Alexandria database"}, "values": {"electron_mass_mₑ": 1.2, "electron_masses_by_direction_mₑ": {"in the ab plane": 1.3, "along c": 1.1}, "electron_density_of_states_mass_mₑ": 1.1, "effective_density_of_conduction_states_at_300_K_per_cm3": 3e+19, "conduction_bottom_at": "Γ", "distance_to_the_next_conduction_band_eV": 0.5, "hole_mass_mₑ": 7.3, "hole_masses_by_direction_mₑ": {"in the ab plane": 9.9, "along c": 4.8}, "hole_density_of_states_mass_mₑ": 16, "effective_density_of_valence_states_at_300_K_per_cm3": 1.6e+21, "valence_top_at": "near k = (0.3, 0, 0)", "distance_to_the_next_valence_band_eV": 0.03}, "ground_state": {"method": "r²SCAN", "program": "dft", "energy_above_hull_meV_per_atom": 23, "magnetic_order": "none"}, "notes_on_the_results": {"on_the_method": {"known_error": "We have no test on bands as narrow as its holes', whose masses depend strongly on the functional, and whose real carriers often hop as small polarons."}}, "run_times": {"this_property": ["r²SCAN single point with band energies, 3 runs (9 atoms, 81 k-points): from 6 s (bands at 15 k-points) to 21 s (bands at 65 k-points) on 4 vCPUs, summing to 34 s.", "r²SCAN single point with band energies, 3 runs (9 atoms, 81 k-points): from 9 s to 17 s (both of those: bands at 320 k-points) on 16 vCPUs, summing to 37 s.", "BoltzTraP2, band interpolation and Boltzmann transport (9 atoms, 4 bands, 315 irreducible k-points): 7 s on 4 vCPUs (AMD EPYC).", "Together these used 13 vCPU-minutes."]}}